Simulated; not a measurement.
{"formula": "LiAlSiO4", "space_group": "R3", "property": "piezoelectric response", "method": {"name": "r²SCAN, from the Berry phases and stresses of strained cells, the Born charges and the vibrations at Γ, at 0 K", "program": "dft", "known_error": "In our tests of r²SCAN on three crystals like wurtzite, d₃₃ was 2 to 20% from the measured one, and a soft crystal's coefficients, or those whose electrons' and atoms' parts largely cancel, can be much further off."}, "notes": ["The coefficients are the independent ones of one domain, in Voigt's notation, with x along a and y in the plane of a and b. e is for a held strain, and d for a free crystal. Both change sign in the inverted crystal.", "The remaining notes are on the crystal's structure and ground state.", "The gap in r²SCAN is typically 20 to 30% too narrow, by our tests."], "caution": "Some of these results are doubtful; see the notes after them.", "structure": {"cell": {"a": 13.473, "c": 8.986}, "sites": [["Li", "9b", 0.0168, 0.2061, 0], ["Li", "9b", 0.1438, 0.6869, 0.164], ["Al", "9b", 0.0177, 0.2147, 0.3317], ["Al", "9b", 0.1362, 0.6783, 0.4983], ["Si", "9b", 0.0111, 0.2091, 0.6662], ["Si", "9b", 0.1365, 0.6829, 0.8327], ["O", "9b", 0.0107, 0.3417, 0.3321], ["O", "9b", 0.0116, 0.6745, 0.8329], ["O", "9b", 0.0673, 0.2009, 0.5085], ["O", "9b", 0.0865, 0.2098, 0.807], ["O", "9b", 0.1036, 0.216, 0.1848], ["O", "9b", 0.1996, 0.7335, 0.6727], ["O", "9b", 0.2138, 0.7623, 0.9708], ["O", "9b", 0.2156, 0.1173, 0.683]], "relaxed_in": "r²SCAN", "starting_structure": "a measured one from the Crystallography Open Database"}, "values": {"largest_longitudinal_e_C_per_m2": 0.13, "largest_longitudinal_d_pC_per_N": 0.8, "largest_shear_d_pC_per_N": 1.2, "size_of_hydrostatic_d_pC_per_N": 0.0, "largest_longitudinal_g_mV_m_per_N": 16.1, "largest_thickness_coupling_k2_percent": 0.2, "largest_shear_thickness_coupling_k2_percent": 0.2, "largest_clamped_film_e31f_C_per_m2": 0.09, "largest_harvesting_figure_GPa": 0.16, "e_C_per_m2": {"e11": 0.0, "e14": 0.0, "e15": -0.04, "e22": 0.02, "e31": -0.06, "e33": 0.13}, "d_pC_per_N": {"d11": 0.1, "d14": 0.1, "d15": -0.9, "d22": 0.3, "d31": -0.4, "d33": 0.8}, "elastic_constants_GPa": {"C11": 163, "C12": 76.8, "C13": 47.8, "C33": 221, "C44": 45.9, "C14": 0.3, "C15": 1.3}}, "ground_state": {"method": "r²SCAN", "program": "dft", "energy_above_hull_meV_per_atom": 0, "magnetic_order": "none"}, "notes_on_the_results": {"notes": ["The longitudinal e is largest in size along c, at +0.13 C/m². Of that, 0.00 comes from the electrons with the atoms held, and +0.13 from the atoms' shifts, to which the vibration at 464 cm⁻¹ (61% O and 27% Li, by kinetic energy) gives +0.26.", "A plate's most nearly longitudinal thickness vibration has a coupling k² of up to 0.2%, with the plate's normal along c. Along it, the static permittivity with the cell held is 5.3, and the stiffness against stretching is 221 GPa. A shear thickness vibration's k² is up to 0.2%, with the normal along (x, y, z) = (0.48, 0.34, 0.81). Its motion is along (x, y, z) = (0.76, 0.48, −0.43), with an e of 0.08 C/m² in size and a stiffness at zero field of 65.8 GPa. The static permittivity along that normal is 5.3.", "In a film that its substrate holds in the plane, the transverse coefficient e₃₁,f, which is the charge on its faces for a stretch in the plane, is up to 0.09 C/m² in size, with the film's normal along (x, y, z) = (0.04, 0.00, 1.00). With that normal, e₃₁,f is −0.09 C/m² for any stretch in the plane. Of the −0.09, 0.00 comes from the electrons with the atoms held, and −0.09 from the atoms' shifts, to which the vibration at 491 cm⁻¹ (58% O and 26% Li, by kinetic energy) gives −0.10. The harvesting figure e₃₁,f²/ε is up to 0.16 GPa, with the normal along (x, y, z) = (0.00, 0.05, 1.00), where the film's relative permittivity is 5.4.", "In size, the largest longitudinal d is 0.8 pC/N, along c. The largest voltage coefficient g of a plate with electrodes on its faces, which is d over the free crystal's permittivity, both along its normal, is 16.1 mV m/N, along c. The largest shear coefficient of any cut is 1.2 pC/N in size, with the field along (x, y, z) = (0.44, 0.32, 0.84), and the shear in a plane that contains the field. The hydrostatic coefficient, which is the polarisation that an equal pressure on all sides gives, is 0.0 pC/N in size. For a field along the polar axis, in whichever sense gives the larger result, the least of the three principal strain coefficients is −0.4 pC/N. That is no further from zero than its error of 0.8 pC/N, so its sign isn't settled."]}, "run_times": {"this_property": ["r²SCAN DFPT Γ-point phonons, permittivity and Born charges with their ground state (42 atoms, 3×3×3 k-mesh, further k-points of its own for the field's response): 73 s on 16 vCPUs (AMD EPYC).", "r²SCAN single point with Berry-phase polarisation (42 atoms, 3×3×3 k-mesh): 29 s on 4 vCPUs (Intel Xeon).", "r²SCAN single point with Berry-phase polarisation, 4 runs (42 atoms, 3×3×3 k-mesh): 12 to 25 s each on 16 vCPUs (Intel Xeon), summing to 73 s.", "Together these used 41 vCPU-minutes."]}}